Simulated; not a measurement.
{"formula": "Pd3Pt", "space_group": "Pm-3m", "property": "magnetic moments under pressure", "method": {"name": "r²SCAN, from cells of slightly less and more volume with the shape and atoms relaxed, at 0 K", "program": "dft", "known_error": "In our tests of r²SCAN on three strongly magnetic metals, the net moment's fall with pressure was within 12% of the measured one in two of them, but three times too small in YFe₂, and in 29 crystals whose d ln m/d ln V was 1 or more, another meta-GGA found no magnetic order in half, and typically differed by a factor of two in the rest."}, "notes": ["The values leave out spin–orbit coupling.", "The remaining notes are on the crystal's structure and ground state.", "The magnetic orders were compared without spin–orbit coupling, which is strong on Pt, and can change which is lowest."], "caution": "The crystal's structure or ground state is in some doubt; see the notes after the results.", "values": {"log_moment_slope_with_log_volume": 2.6, "hydrostatic_bulk_modulus_GPa": 203}, "structure": {"cell": {"a": 3.916}, "sites": [["Pd", "3c", 0, 0.5, 0.5], ["Pt", "1a", 0, 0, 0]], "relaxed_in": "r²SCAN", "starting_structure": "a calculated one from the Alexandria database"}, "ground_state": {"method": "r²SCAN", "program": "dft", "energy_above_hull_meV_per_atom": 4, "magnetic_order": "ferromagnetic"}, "notes_on_the_results": {"notes": ["With 2% less and more volume (steps of 0.02 in ln V), and the shape and atoms relaxed, in the same magnetic order, the pressure changes by +4.28 and −3.83 GPa, which is a bulk modulus of 203 GPa.", "The integral of the spin density's size, which is 0.41 μB per atom, changes by −5.39% when squeezed and by +5.02% when stretched, so d ln m/d ln V is 2.60. The net moment changes by −0.077 and +0.071 μB per formula unit.", "The remaining notes are on the crystal's structure and ground state.", "DFT often gives a metal weak moments that the real one lacks, so this one's may not be real.", "Spin–orbit coupling takes the ground state's largest spin moment from 0.42 to 0.27 μB."]}, "run_times": {"this_property": ["r²SCAN relaxation in a fixed cell, 3 runs (4 atoms, 3,456 k-points, spin-polarised, 1 step): 6 to 7 s each on 16 vCPUs, summing to 19 s."]}}